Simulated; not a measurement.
{"formula": "Na2CaPbF8", "space_group": "Pmmm", "property": "orbital make-up of the electronic states", "method": {"name": "r²SCAN, with Löwdin's projections of the states", "program": "our DFT code", "known_error": "In our tests on 61 crystals, our DFT code and VASP agreed within 0.05 eV on a centre and 1 point on a share nine times in ten, but another choice of orbitals often changes a share by 10 to 60% of itself, and typically moves a centre by 0.1 eV, or by 0.3 for an early metal's d and 0.7 for a metal's p."}, "notes": ["Our DFT code projects the states on free atoms' orbitals, made orthogonal by Löwdin's method, and our own script averages over energy, so counts and shares are approximate.", "A shell's centre is the mean energy of the middle 80% of its filled states, over all its element's atoms, and its marks are the means around their 10% and 90% points. Its count includes its share of the bonds, so a formally empty shell has one too.", "What a shell has below the lowest energy that is counted, as in the 2s bands of N, O and F, is left out, so its count can be short.", "Energies are from the valence-band top, and states are counted down to −12 eV, or −17 for Pb 6s. A shell may have gaps between its marks, so its centre is a mean and needn't be a level. Weight in a distant band can pull a mark far out, and the centre too.", "The shares of the highest filled and the lowest empty state are means over any states that are degenerate with them. Those within 0.3 eV can differ, since a flatter band nearby can outweigh that state.", "The rest of the states lies in shells that aren't named, such as most elements' outer s, or in no orbital, as between the atoms. Most metals' empty p shells aren't projected on, so their neighbours' counts and shares take in part of that weight.", "The empty d shell of Ca is projected on for the shares, and not for the counts.", "The d shell of Ca is wide enough to take in part of the neighbours' states, so its weight in the filled states can be too high.", "These states are calculated without spin–orbit coupling, which would split Pb 6p.", "The remaining notes are on the crystal's structure and ground state.", "The gap of a halide in r²SCAN is typically 25 to 35% too narrow, by our tests."], "values": {"filled_shells": {"Pb 6s": {"electrons_per_atom": 0.8, "centre_eV": -7.45, "lower_mark_eV": -7.9, "upper_mark_eV": -6.9}, "Pb 6p": {"electrons_per_atom": 0.7, "centre_eV": -4.38, "lower_mark_eV": -4.8, "upper_mark_eV": -3.4}, "F 2p": {"electrons_per_atom": 5.7, "centre_eV": -2.31, "lower_mark_eV": -4.2, "upper_mark_eV": -0.8}}, "shares_within_0.3_eV_of_the_valence_band_top_percent": {"F 2p": 99, "Ca 3d": 1, "the rest": 1}, "shares_within_0.3_eV_of_the_conduction_band_bottom_percent": {"F 2p": 44, "Pb 6s": 42, "the rest": 14}, "shares_of_the_highest_filled_state_percent": {"F 2p": 99, "the rest": 1}, "shares_of_the_lowest_empty_state_percent": {"Pb 6s": 41, "F 2p": 40, "Ca 3d": 1, "the rest": 19}}, "structure": {"cell": {"a": 3.785, "b": 5.465, "c": 7.589}, "sites": [["Na", "2q", 0, 0, 0.2343], ["Ca", "1f", 0.5, 0.5, 0], ["Pb", "1h", 0.5, 0.5, 0.5], ["F", "2m", 0, 0.2586, 0], ["F", "2n", 0, 0.2753, 0.5], ["F", "4v", 0.5, 0.2672, 0.2758]], "relaxed_in": "r²SCAN", "starting_structure": "a calculated one from the Alexandria database"}, "ground_state": {"method": "r²SCAN", "program": "our DFT code", "energy_above_hull_meV_per_atom": 47, "magnetic_order": "none"}, "run_times": {"this_property": ["Our DFT code, r²SCAN single point with density of states, 2 runs (12 atoms, 140 k-points, 1,200-point k-mesh for the density of states): 10 to 25 s each on 16 vCPUs.", "Of these, the runs added for the analysis of the shells (methods run: r²SCAN) used 6.7 vCPU-minutes.", "Of these, the runs added for the analysis of the band edges (methods run: r²SCAN) used 2.7 vCPU-minutes.", "A calculation may also rest on runs that weren't added for it."]}}